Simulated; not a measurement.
{"formula": "Y5Pb3", "space_group": "P6_3/mcm", "property": "relaxed structure and ground state", "method": {"name": "r²SCAN", "program": "ABINIT 10.8.3", "in_general": "The crystal is relaxed with density functional theory in ABINIT, a plane-wave PAW code, using r²SCAN, a meta-GGA functional, with spin. DFT starts from a learned potential's guess (PET-MAD or PET-OMat) where that lies near the starting structure, and from the starting structure too where the guess goes far. A few collinear magnetic orders are tried wherever a moment survives, and the relaxation keeps the starting symmetry unless such an order lowers it. All this is at 0 K, for perfectly ordered crystals, without zero-point energy, spin–orbit coupling, a Hubbard U or long-range dispersion forces. ABINIT's PAW files are the JTH set, which was made with PBE."}, "structure": {"cell": {"a": 9.038, "c": 6.666}, "sites": [["Y", "4d", "1/3", "2/3", 0], ["Y", "6g", 0.2394, 0, 0.25], ["Pb", "6g", 0.6065, 0, 0.25]], "relaxed_in": "r²SCAN", "starting_structure": "a calculated one from the Materials Project", "before_relaxation": {"space_group": "P6_3/mcm", "cell": {"a": 9.034, "c": 6.658}, "sites": [["Y", "4d", "1/3", "2/3", 0], ["Y", "6g", 0.2389, 0, 0.25], ["Pb", "6g", 0.6065, 0, 0.25]]}}, "values": {"volume_Å3_per_atom": 29.48, "density_g_per_cm3": 7.51, "formation_energy_eV_per_atom": -0.739, "band_gap_eV": 0.0, "magnetic_order": "ferromagnetic", "net_spin_moment_μB_per_formula_unit": 0.42, "largest_atomic_spin_moment_μB": 0.06}, "notes_on_the_results": {"notes": ["Relaxed Y₅Pb₃: space group P6_3/mcm, 16 atoms in the primitive cell, 29.48 Å³ per atom, 7.51 g/cm³", "Neighbours: Y1 has 6 Pb at 3.24 Å and 8 Y (2 at 3.33 and 6 at 3.89 Å). Y2 has 5 Pb (2 at 3.10, 1 at 3.32 and 2 at 3.61 Å) and 10 Y (2 at 3.75, 4 at 3.89 and 4 at 3.97 Å). Pb has 9 Y at 3.10 to 3.61 Å. The shortest Pb–Pb distance is 3.85 Å.", "Formation energy: −0.739 eV per atom, from hcp Y (space group P6_3/mmc, ferromagnetic in r²SCAN, unlike the real metal; the moments lower it by about 40 meV per atom) and fcc Pb (space group Fm-3m).", "Magnetism: undecided, since no order with opposed spins was tried. The results here are for parallel spins, which make it ferromagnetic, with a net moment of 0.42 μB per formula unit (μ₀M = 0.021 T). The moments within atomic spheres, whose radii are about 0.4 of each atom's shortest bond and so grow with it, are Y1 0.06, Y2 0.04 μB. DFT often gives a metal weak moments that the real one lacks, so these may not be real.", "This is the lowest state found from two collinear starts. On the structure relaxed from parallel spins, rougher runs with fewer k-points give the states these energies in meV per Y: parallel, 0; no moments, +1.0. With the full k-points, and relaxed only where that promised a gain, the best other state lies 0.6 meV per Y higher.", "Band gap (r²SCAN): none, so it is a metal. The density of states at the Fermi level, averaged over about 0.1 eV, is 0.50 per eV per atom. Its spin polarisation is 5%, in favour of the majority spin."]}, "run_times": {"this_calculation": ["ABINIT, r²SCAN single point, 5 runs (16 atoms): from 4.9 min (80 k-points, light settings) to 22 min (150 k-points, spin-polarised) on 16 vCPUs, summing to 61 min.", "The learned potential PET-OMat, finite-difference Hessian to precondition DFT's relaxation (16 atoms): 8 s on 4 vCPUs (AMD EPYC).", "ABINIT, r²SCAN relaxation (16 atoms, 80 k-points, spin-polarised, 3 steps): 44 min on 16 vCPUs (Intel Xeon).", "ABINIT, r²SCAN single point with band energies (16 atoms, 150 k-points, bands at 35 k-points, spin-polarised): 34 min on 16 vCPUs (Intel Xeon).", "Together these used 37 vCPU-hours."]}}